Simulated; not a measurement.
{"material": "amorphous Zr₀.₇Er₀.₃O₁.₈₅ on Si", "family": "amorphous insulators on silicon, germanium and other cubic channels", "design": {"channel": "Si", "host": "Zr", "guest": "Er", "share": 0.3, "nitrogen": 0}, "what": "one periodic stack of amorphous Zr₀.₇Er₀.₃O₁.₈₅ and Si(001), with two interfaces", "formula": "Er12Zr28O90Si88", "method": "A stack is periodic, with two abrupt interfaces on Si(001), and has no native oxide, interlayer, hydrogen or fixed charge. The insulator has just enough extra anions to take the electrons of the faces' cut bonds. The insulator was melted and quenched between the faces by the learned potential PET-MAD, with every mass set to 25 u, under restraints that keep the channel whole, its back bonds free of anions, the anions apart and the film unpolarised. Then r²SCAN relaxed it for up to about eight steps at one k-point, with the channel's inner planes held, and lined up the two sides by the potentials at their atoms. The insulator's edges are medians over 6 cells of the glass alone, which PET-MAD quenched and r²SCAN relaxed. They are from PBE0 with 1/ε∞ of exact exchange, in one snapshot of PET-MAD's zero-point and 300 K vibrations. The channel's edges are HSE06's at r²SCAN's lattice, with the valence edge raised as spin–orbit coupling raises r²SCAN's. The code is our DFT code, but for the channel's lattice and spin–orbit shift and the glass's ε∞, which are VASP's.", "check_against_measurements": {"summary": "This method failed its check, against internal photoemission from one group on 12 channels and photoemission from seven groups on silicon. Between channels, a change in the insulator's conduction edge over the channel's valence edge was 0.68 eV off (root mean square), where 0.5 was allowed and predicting no change gives 0.70. A change of insulator was 0.69 eV off for electrons, against 0.64, and 0.87 for holes, against 0.92. Without silica, both were about twice as far off as predicting no change. Against internal photoemission, the conduction edges of insulators other than silica lay 0.5 eV too low on silicon, on average, and 0.5 eV too high on germanium. Barriers for holes were 0.7 eV too high on average, and Al₂O₃'s and HfO₂'s on silicon 0.9 to 2.3 eV too high. Nine of the alloy channels weren't compared, SiGe among them. The channel's gap, which the barrier for electrons subtracts, is unchecked, as are the density, the permittivity and the bonds.", "properties": {}}, "known_limit": "Where our DFT code holds a lanthanide's 4f shell in the core, it uses pslibrary's PAW files with an added f projector. That projector was set by agreement with VASP, so a repeat in VASP isn't wholly independent.", "caveats": ["The potential feels no long-range field, and it sets where the ions near the interface end up, and so the interface's dipole. Melting eight pairs again in r²SCAN moved their mean barriers by up to 0.7 eV, and the standard errors leave that out.", "A stack has a gap if r²SCAN gives it over 0.3 eV at its one k-point. The others are averaged in, and the mean is unsound if they are the majority.", "The learned potential treated Er as Y. DFT has Er with its 4f shell in the core, so the edges leave out any 4f levels.", "By our own rule, a cell is partly crystallised if its cations' strongest Bragg peak is over half a perfect crystal's. Glassy ones have 0.15 to 0.4 of it, and some lie between.", "The hybrid's gaps of these glasses can miss those of real films by about 2 eV either way. Silica's is 9.9 eV against a measured 8.9 (Afanas'ev and Stesmans, 2000)."], "why_null": "On silicon, melts by this potential put the conduction edges of Al₂O₃, AlN and ZrO₂ 0.9 to 1.7 eV below those from internal photoemission, so such melts' barriers are left null where the cations are mostly Al or mostly Zr.", "against_photoemission": "This very pair wasn't compared. In the check's ZrO₂ on Si, the insulator's conduction edge over the channel's valence edge is 0.57 eV below the median of 3 series of measurements (whose values span 1.0 eV), and the barrier for holes is 0.30 eV above the median of 3 series of measurements (whose values span 0.6 eV). This design may miss by another amount.", "this_stack": {"electron_barrier_ev": null, "hole_barrier_ev": null, "r2scan_gap_at_one_k_point_ev": 1.018}, "mean_of_all_stacks": {"electron_barrier_ev": null, "hole_barrier_ev": null, "percent_with_a_gap": 90.0}, "partly_crystallised": false, "strongest_bragg_peak_of_the_cations": 0.251, "mean_atom_of_the_channel_faces": {"bonds_to_insulator_anions": 2.062, "bonds_to_insulator_cations": 0.0, "bonds_along_the_face": 0.0, "share_with_under_four_bonds": 0.0}, "largest_force_left_ev_angstrom": 0.348, "quench_ps": 13.8, "structure_from_learned_potential": {"lattice_angstrom": [[10.88, 0.0, 0.0], [0.0, 10.88, 0.0], [0.0, 0.0, 31.992]], "sites_fractional": [["Si", 0.0066, 0.0294, 0.4296], ["Si", 0.2341, 0.1933, 0.4477], ["Si", 0.9982, 0.4743, 0.422], ["Si", 0.2784, 0.7711, 0.4227], ["Si", 0.4863, 0.9806, 0.4252], ["Si", 0.7852, 0.277, 0.4283], ["Si", 0.5125, 0.5266, 0.4236], ["Si", 0.7312, 0.7175, 0.4258], ["Si", 0.1419, 0.3615, 0.3839], ["Si", 0.3681, 0.1294, 0.3885], ["Si", 0.1225, 0.8832, 0.387], ["Si", 0.3779, 0.6298, 0.3784], ["Si", 0.6276, 0.376, 0.3871], ["Si", 0.8751, 0.1299, 0.3826], ["Si", 0.6287, 0.8699, 0.384], ["Si", 0.8761, 0.6167, 0.3829], ["Si", 0.0052, 0.2531, 0.3404], ["Si", 0.2494, 0.003, 0.3422], ["Si", 0.0008, 0.7515, 0.3426], ["Si", 0.2471, 0.4985, 0.34], ["Si", 0.4989, 0.2503, 0.3439], ["Si", 0.7494, 0.0008, 0.3414], ["Si", 0.5043, 0.755, 0.3384], ["Si", 0.7489, 0.4966, 0.3403], ["Si", 0.125, 0.125, 0.2976], ["Si", 0.375, 0.375, 0.2976], ["Si", 0.125, 0.625, 0.2976], ["Si", 0.375, 0.875, 0.2976], ["Si", 0.625, 0.125, 0.2976], ["Si", 0.875, 0.375, 0.2976], ["Si", 0.625, 0.625, 0.2976], ["Si", 0.875, 0.875, 0.2976], ["Si", 0.0, 0.0, 0.2551], ["Si", 0.25, 0.25, 0.2551], ["Si", 0.0, 0.5, 0.2551], ["Si", 0.25, 0.75, 0.2551], ["Si", 0.5, 0.0, 0.2551], ["Si", 0.75, 0.25, 0.2551], ["Si", 0.5, 0.5, 0.2551], ["Si", 0.75, 0.75, 0.2551], ["Si", 0.125, 0.375, 0.2125], ["Si", 0.375, 0.125, 0.2125], ["Si", 0.125, 0.875, 0.2125], ["Si", 0.375, 0.625, 0.2125], ["Si", 0.625, 0.375, 0.2125], ["Si", 0.875, 0.125, 0.2125], ["Si", 0.625, 0.875, 0.2125], ["Si", 0.875, 0.625, 0.2125], ["Si", 0.0, 0.25, 0.17], ["Si", 0.25, 0.0, 0.17], ["Si", 0.0, 0.75, 0.17], ["Si", 0.25, 0.5, 0.17], ["Si", 0.5, 0.25, 0.17], ["Si", 0.75, 0.0, 0.17], ["Si", 0.5, 0.75, 0.17], ["Si", 0.75, 0.5, 0.17], ["Si", 0.125, 0.125, 0.1275], ["Si", 0.375, 0.375, 0.1275], ["Si", 0.125, 0.625, 0.1275], ["Si", 0.375, 0.875, 0.1275], ["Si", 0.625, 0.125, 0.1275], ["Si", 0.875, 0.375, 0.1275], ["Si", 0.625, 0.625, 0.1275], ["Si", 0.875, 0.875, 0.1275], ["Si", 0.0079, 0.997, 0.0871], ["Si", 0.2453, 0.2513, 0.0853], ["Si", 0.0, 0.5015, 0.082], ["Si", 0.2502, 0.7497, 0.0821], ["Si", 0.5016, 0.0015, 0.0867], ["Si", 0.7453, 0.2526, 0.0867], ["Si", 0.4997, 0.5054, 0.0833], ["Si", 0.7492, 0.7464, 0.0832], ["Si", 0.124, 0.3698, 0.039], ["Si", 0.3774, 0.1281, 0.0463], ["Si", 0.1269, 0.8826, 0.0398], ["Si", 0.3808, 0.6307, 0.0368], ["Si", 0.6264, 0.3774, 0.0423], ["Si", 0.8807, 0.1269, 0.0507], ["Si", 0.6227, 0.8793, 0.0432], ["Si", 0.873, 0.6248, 0.0371], ["Si", 0.971, 0.2543, 0.0009], ["Si", 0.2761, 0.9971, 0.0002], ["Si", 0.9738, 0.7858, 0.9986], ["Si", 0.2716, 0.477, 0.9986], ["Si", 0.4774, 0.2711, 0.0035], ["Si", 0.7741, 0.9933, 0.0089], ["Si", 0.4843, 0.7916, 0.9946], ["Si", 0.7672, 0.4697, 0.9958], ["O", 0.0908, 0.47, 0.6371], ["O", 0.2409, 0.2528, 0.8946], ["Er", 0.6783, 0.4662, 0.8875], ["Zr", 0.1533, 0.5417, 0.8233], ["Zr", 0.1111, 0.5669, 0.5805], ["O", 0.2866, 0.0319, 0.5598], ["Zr", 0.2997, 0.2111, 0.5387], ["O", 0.2406, 0.6802, 0.8683], ["O", 0.7323, 0.9898, 0.892], ["O", 0.5163, 0.2058, 0.9599], ["O", 0.7357, 0.088, 0.9723], ["O", 0.2615, 0.3017, 0.5926], ["Er", 0.8095, 0.0307, 0.7739], ["Zr", 0.8849, 0.2922, 0.8353], ["O", 0.9644, 0.6594, 0.5601], ["O", 0.7285, 0.205, 0.8154], ["O", 0.2438, 0.5413, 0.5391], ["O", 0.0793, 0.1691, 0.5541], ["Zr", 0.6952, 0.3305, 0.6084], ["O", 0.9492, 0.1816, 0.7891], ["Zr", 0.1285, 0.6408, 0.9162], ["O", 0.6889, 0.6822, 0.7946], ["O", 0.7421, 0.4606, 0.5691], ["O", 0.3975, 0.9125, 0.7117], ["Zr", 0.3776, 0.3474, 0.7548], ["O", 0.4496, 0.064, 0.8752], ["Zr", 0.3499, 0.2743, 0.6502], ["O", 0.5427, 0.0251, 0.4689], ["O", 0.1774, 0.9324, 0.6362], ["O", 0.4146, 0.1521, 0.6916], ["Zr", 0.4153, 0.2154, 0.9082], ["O", 0.5114, 0.3729, 0.6281], ["Er", 0.9189, 0.5054, 0.6807], ["Zr", 0.7866, 0.2532, 0.6954], ["O", 0.9526, 0.9786, 0.4726], ["O", 0.0659, 0.6664, 0.7939], ["O", 0.238, 0.3106, 0.4829], ["O", 0.5264, 0.3057, 0.8703], ["Zr", 0.3022, 0.905, 0.5091], ["O", 0.3926, 0.6437, 0.6763], ["O", 0.555, 0.7762, 0.95], ["Zr", 0.7806, 0.7817, 0.6903], ["O", 0.4356, 0.8241, 0.5394], ["O", 0.1712, 0.2121, 0.6582], ["O", 0.6534, 0.6375, 0.7044], ["O", 0.0322, 0.7484, 0.9534], ["Er", 0.3291, 0.8816, 0.8601], ["Zr", 0.2133, 0.5603, 0.6801], ["O", 0.516, 0.8009, 0.8554], ["O", 0.1737, 0.7237, 0.7067], ["O", 0.8734, 0.3631, 0.9874], ["O", 0.3342, 0.4098, 0.6922], ["O", 0.778, 0.2963, 0.8942], ["O", 0.7603, 0.2252, 0.4756], ["O", 0.9553, 0.1903, 0.7083], ["O", 0.899, 0.3735, 0.4446], ["O", 0.2967, 0.4675, 0.7917], ["Er", 0.7045, 0.5134, 0.7603], ["O", 0.0876, 0.1543, 0.4439], ["O", 0.5388, 0.4207, 0.7462], ["O", 0.8988, 0.6702, 0.7264], ["O", 0.2404, 0.082, 0.9605], ["Zr", 0.5491, 0.5474, 0.6625], ["O", 0.7055, 0.4216, 0.668], ["O", 0.475, 0.2331, 0.5409], ["O", 0.436, 0.1826, 0.7825], ["O", 0.0703, 0.5285, 0.4629], ["Zr", 0.6436, 0.825, 0.8972], ["Zr", 0.5606, 0.1403, 0.8266], ["O", 0.2124, 0.5293, 0.9552], ["O", 0.6185, 0.6235, 0.439], ["O", 0.6393, 0.999, 0.5674], ["Zr", 0.25, 0.5199, 0.4801], ["O", 0.136, 0.8634, 0.5326], ["O", 0.8666, 0.8886, 0.9877], ["O", 0.7284, 0.7691, 0.5527], ["O", 0.0916, 0.4637, 0.7189], ["O", 0.0427, 0.3922, 0.81], ["O", 0.7864, 0.2034, 0.5629], ["O", 0.2827, 0.0871, 0.4827], ["O", 0.8527, 0.3896, 0.7358], ["O", 0.9214, 0.9439, 0.5659], ["O", 0.9129, 0.8581, 0.7933], ["O", 0.7252, 0.9044, 0.6411], ["O", 0.8852, 0.3281, 0.6374], ["Zr", 0.7882, 0.6303, 0.585], ["O", 0.8529, 0.6603, 0.6429], ["Er", 0.8647, 0.6793, 0.8277], ["O", 0.2503, 0.715, 0.4698], ["O", 0.9633, 0.1571, 0.8766], ["Er", 0.9247, 0.8181, 0.5126], ["Er", 0.0659, 0.0437, 0.6828], ["O", 0.3691, 0.8859, 0.9841], ["Zr", 0.3115, 0.8187, 0.6616], ["O", 0.0259, 0.5608, 0.8747], ["Er", 0.624, 0.1331, 0.516], ["Zr", 0.3166, 0.0418, 0.7495], ["Zr", 0.0557, 0.2798, 0.6117], ["Er", 0.5737, 0.0123, 0.6815], ["O", 0.9229, 0.9066, 0.7068], ["O", 0.1697, 0.9685, 0.8848], ["O", 0.2104, 0.6687, 0.6245], ["O", 0.6965, 0.1607, 0.6427], ["Zr", 0.5677, 0.8307, 0.5813], ["O", 0.4619, 0.8823, 0.632], ["O", 0.2164, 0.2196, 0.7491], ["O", 0.3753, 0.88, 0.4418], ["O", 0.4246, 0.4882, 0.4623], ["O", 0.8016, 0.7588, 0.4666], ["O", 0.3636, 0.9298, 0.7963], ["Zr", 0.1034, 0.9922, 0.579], ["Er", 0.5514, 0.8201, 0.781], ["Zr", 0.0487, 0.3024, 0.7517], ["O", 0.6645, 0.8834, 0.7265], ["O", 0.9868, 0.1696, 0.9578], ["Zr", 0.7981, 0.0364, 0.6013], ["O", 0.6318, 0.9838, 0.8053], ["O", 0.6037, 0.6539, 0.6146], ["Zr", 0.0306, 0.7992, 0.7473], ["O", 0.0199, 0.4011, 0.5614], ["O", 0.7494, 0.6847, 0.884], ["O", 0.7026, 0.502, 0.9523], ["O", 0.1515, 0.9622, 0.74], ["O", 0.9757, 0.0958, 0.623], ["Er", 0.9338, 0.2733, 0.5164], ["O", 0.3746, 0.3723, 0.9848], ["Zr", 0.8164, 0.1338, 0.9184], ["O", 0.7932, 0.467, 0.8286], ["O", 0.6949, 0.1304, 0.7262], ["Zr", 0.1249, 0.1218, 0.9102]]}, "structure_after_r2scan": {"lattice_angstrom": [[10.88, 0.0, 0.0], [0.0, 10.88, 0.0], [0.0, 0.0, 31.992]], "sites_fractional": [["Si", 0.0056, 0.0234, 0.4324], ["Si", 0.2381, 0.1821, 0.4482], ["Si", 0.9988, 0.4692, 0.4211], ["Si", 0.28, 0.7613, 0.4213], ["Si", 0.4865, 0.9734, 0.4234], ["Si", 0.7875, 0.272, 0.4259], ["Si", 0.5153, 0.5239, 0.4224], ["Si", 0.7316, 0.7146, 0.4242], ["Si", 0.1456, 0.3582, 0.3845], ["Si", 0.3682, 0.1225, 0.389], ["Si", 0.1223, 0.8777, 0.3886], ["Si", 0.3801, 0.624, 0.3769], ["Si", 0.6287, 0.3728, 0.3866], ["Si", 0.8796, 0.1243, 0.3825], ["Si", 0.6309, 0.8671, 0.3831], ["Si", 0.8769, 0.6128, 0.383], ["Si", 0.0062, 0.2517, 0.3403], ["Si", 0.2472, 0.0001, 0.3425], ["Si", 0.9994, 0.7498, 0.3426], ["Si", 0.2456, 0.4961, 0.3394], ["Si", 0.4969, 0.2482, 0.3438], ["Si", 0.7501, 0.0, 0.3408], ["Si", 0.5043, 0.7543, 0.3378], ["Si", 0.7487, 0.4954, 0.3399], ["Si", 0.125, 0.125, 0.2976], ["Si", 0.375, 0.375, 0.2976], ["Si", 0.125, 0.625, 0.2976], ["Si", 0.375, 0.875, 0.2976], ["Si", 0.625, 0.125, 0.2976], ["Si", 0.875, 0.375, 0.2976], ["Si", 0.625, 0.625, 0.2976], ["Si", 0.875, 0.875, 0.2976], ["Si", 0.0, 0.0, 0.2551], ["Si", 0.25, 0.25, 0.2551], ["Si", 0.0, 0.5, 0.2551], ["Si", 0.25, 0.75, 0.2551], ["Si", 0.5, 0.0, 0.2551], ["Si", 0.75, 0.25, 0.2551], ["Si", 0.5, 0.5, 0.2551], ["Si", 0.75, 0.75, 0.2551], ["Si", 0.125, 0.375, 0.2125], ["Si", 0.375, 0.125, 0.2125], ["Si", 0.125, 0.875, 0.2125], ["Si", 0.375, 0.625, 0.2125], ["Si", 0.625, 0.375, 0.2125], ["Si", 0.875, 0.125, 0.2125], ["Si", 0.625, 0.875, 0.2125], ["Si", 0.875, 0.625, 0.2125], ["Si", 0.0, 0.25, 0.17], ["Si", 0.25, 0.0, 0.17], ["Si", 0.0, 0.75, 0.17], ["Si", 0.25, 0.5, 0.17], ["Si", 0.5, 0.25, 0.17], ["Si", 0.75, 0.0, 0.17], ["Si", 0.5, 0.75, 0.17], ["Si", 0.75, 0.5, 0.17], ["Si", 0.125, 0.125, 0.1275], ["Si", 0.375, 0.375, 0.1275], ["Si", 0.125, 0.625, 0.1275], ["Si", 0.375, 0.875, 0.1275], ["Si", 0.625, 0.125, 0.1275], ["Si", 0.875, 0.375, 0.1275], ["Si", 0.625, 0.625, 0.1275], ["Si", 0.875, 0.875, 0.1275], ["Si", 0.0073, 0.9966, 0.0868], ["Si", 0.2463, 0.2506, 0.0844], ["Si", 0.9996, 0.5007, 0.0818], ["Si", 0.2517, 0.7479, 0.0826], ["Si", 0.5013, 0.0017, 0.086], ["Si", 0.7467, 0.2513, 0.0862], ["Si", 0.5017, 0.5034, 0.0833], ["Si", 0.749, 0.7463, 0.083], ["Si", 0.124, 0.3706, 0.038], ["Si", 0.3759, 0.1254, 0.0442], ["Si", 0.1248, 0.876, 0.0403], ["Si", 0.3844, 0.6312, 0.0373], ["Si", 0.6264, 0.3744, 0.0412], ["Si", 0.8806, 0.1254, 0.0493], ["Si", 0.624, 0.8797, 0.0425], ["Si", 0.8709, 0.6225, 0.0366], ["Si", 0.9694, 0.2554, 0.0], ["Si", 0.2702, 0.9892, 0.0009], ["Si", 0.9735, 0.7795, 0.9978], ["Si", 0.2768, 0.4787, 0.9996], ["Si", 0.4785, 0.2684, 0.0017], ["Si", 0.7762, 0.9901, 0.0071], ["Si", 0.4852, 0.7918, 0.9944], ["Si", 0.7652, 0.4695, 0.9946], ["O", 0.0951, 0.453, 0.6332], ["O", 0.248, 0.2577, 0.8956], ["Er", 0.6815, 0.4691, 0.8853], ["Zr", 0.1386, 0.5352, 0.8221], ["Zr", 0.1068, 0.5517, 0.5778], ["O", 0.2927, 0.0085, 0.5588], ["Zr", 0.3081, 0.1851, 0.5395], ["O", 0.23, 0.6907, 0.866], ["O", 0.7375, 0.9948, 0.8877], ["O", 0.5188, 0.2126, 0.9563], ["O", 0.7344, 0.0785, 0.9689], ["O", 0.2544, 0.2628, 0.5936], ["Er", 0.8182, 0.0421, 0.7668], ["Zr", 0.8874, 0.2922, 0.8337], ["O", 0.9562, 0.6325, 0.5548], ["O", 0.7305, 0.2131, 0.8088], ["O", 0.2427, 0.5225, 0.5386], ["O", 0.0871, 0.1448, 0.5504], ["Zr", 0.6254, 0.3008, 0.5984], ["O", 0.9551, 0.1738, 0.7904], ["Zr", 0.1334, 0.633, 0.9159], ["O", 0.6726, 0.6726, 0.7886], ["O", 0.713, 0.4273, 0.5674], ["O", 0.3895, 0.8992, 0.7088], ["Zr", 0.3675, 0.343, 0.7578], ["O", 0.4624, 0.0808, 0.8706], ["Zr", 0.3261, 0.2572, 0.6544], ["O", 0.5406, 0.0196, 0.4675], ["O", 0.1742, 0.9212, 0.6349], ["O", 0.4055, 0.1297, 0.6885], ["Zr", 0.4268, 0.2328, 0.9031], ["O", 0.4686, 0.3679, 0.6264], ["Er", 0.911, 0.489, 0.6792], ["Zr", 0.7738, 0.2368, 0.686], ["O", 0.949, 0.9786, 0.4766], ["O", 0.0439, 0.6642, 0.7946], ["O", 0.2541, 0.295, 0.4849], ["O", 0.5309, 0.3332, 0.8662], ["Zr", 0.3061, 0.8825, 0.5066], ["O", 0.3866, 0.6268, 0.6737], ["O", 0.5545, 0.7781, 0.9489], ["Zr", 0.775, 0.7609, 0.6845], ["O", 0.4388, 0.8037, 0.5376], ["O", 0.1487, 0.2036, 0.6631], ["O", 0.6705, 0.5957, 0.6996], ["O", 0.0291, 0.7368, 0.9523], ["Er", 0.3252, 0.8746, 0.8569], ["Zr", 0.2055, 0.547, 0.6782], ["O", 0.5199, 0.8171, 0.8536], ["O", 0.1682, 0.7101, 0.7052], ["O", 0.8703, 0.3618, 0.9853], ["O", 0.319, 0.3963, 0.696], ["O", 0.7767, 0.2987, 0.8905], ["O", 0.7624, 0.2137, 0.4726], ["O", 0.9321, 0.153, 0.7126], ["O", 0.9008, 0.3667, 0.4433], ["O", 0.2899, 0.464, 0.7946], ["Er", 0.696, 0.4934, 0.7601], ["O", 0.0872, 0.1491, 0.4483], ["O", 0.5284, 0.4124, 0.7446], ["O", 0.8963, 0.6567, 0.7229], ["O", 0.2197, 0.0646, 0.9609], ["Zr", 0.5429, 0.5282, 0.6606], ["O", 0.68, 0.3847, 0.6561], ["O", 0.4972, 0.215, 0.5506], ["O", 0.4336, 0.1742, 0.78], ["O", 0.0742, 0.5215, 0.4619], ["Zr", 0.6458, 0.8333, 0.8969], ["Zr", 0.568, 0.1351, 0.821], ["O", 0.2292, 0.5361, 0.9551], ["O", 0.6182, 0.6227, 0.4388], ["O", 0.6475, 0.9727, 0.5597], ["Zr", 0.2528, 0.5051, 0.479], ["O", 0.1367, 0.8437, 0.5302], ["O", 0.8688, 0.8848, 0.9861], ["O", 0.7258, 0.7366, 0.5503], ["O", 0.0781, 0.4503, 0.7153], ["O", 0.0329, 0.3892, 0.8026], ["O", 0.7992, 0.1707, 0.5549], ["O", 0.2849, 0.0716, 0.4834], ["O", 0.8317, 0.3727, 0.7284], ["O", 0.9244, 0.9133, 0.5666], ["O", 0.8959, 0.8595, 0.7848], ["O", 0.7151, 0.8873, 0.6356], ["O", 0.9035, 0.3089, 0.644], ["Zr", 0.7819, 0.5942, 0.5806], ["O", 0.8502, 0.6358, 0.6374], ["Er", 0.8422, 0.6861, 0.82], ["O", 0.2559, 0.7038, 0.4689], ["O", 0.9657, 0.1628, 0.8758], ["Er", 0.9261, 0.8001, 0.5116], ["Er", 0.0531, 0.027, 0.6796], ["O", 0.3681, 0.8836, 0.9834], ["Zr", 0.3069, 0.8034, 0.6592], ["O", 0.048, 0.5224, 0.8775], ["Er", 0.6355, 0.1153, 0.5126], ["Zr", 0.3097, 0.0313, 0.7465], ["Zr", 0.0502, 0.2635, 0.6087], ["Er", 0.5653, 0.9881, 0.6768], ["O", 0.9192, 0.8837, 0.698], ["O", 0.1819, 0.9861, 0.8773], ["O", 0.201, 0.6588, 0.6226], ["O", 0.682, 0.1455, 0.6328], ["Zr", 0.5724, 0.8105, 0.5795], ["O", 0.4574, 0.8637, 0.6289], ["O", 0.2122, 0.2118, 0.7493], ["O", 0.3775, 0.8705, 0.44], ["O", 0.4278, 0.4815, 0.4612], ["O", 0.8029, 0.7613, 0.4645], ["O", 0.3616, 0.9196, 0.7932], ["Zr", 0.1053, 0.9716, 0.5767], ["Er", 0.5488, 0.8223, 0.7786], ["Zr", 0.0406, 0.2838, 0.7469], ["O", 0.6445, 0.8491, 0.7176], ["O", 0.9843, 0.1733, 0.9562], ["Zr", 0.7988, 0.0198, 0.5956], ["O", 0.6384, 0.9854, 0.7958], ["O", 0.6007, 0.6342, 0.6133], ["Zr", 0.0217, 0.7863, 0.7435], ["O", 0.0148, 0.3778, 0.5582], ["O", 0.7471, 0.693, 0.8788], ["O", 0.7049, 0.5033, 0.9499], ["O", 0.1436, 0.9535, 0.7362], ["O", 0.974, 0.0794, 0.6192], ["Er", 0.9433, 0.2376, 0.5109], ["O", 0.3766, 0.3723, 0.9852], ["Zr", 0.8181, 0.1387, 0.9174], ["O", 0.7938, 0.4727, 0.8257], ["O", 0.6871, 0.1049, 0.7169], ["Zr", 0.13, 0.1264, 0.9093]]}, "definitions": "The barrier for holes is the channel's valence edge less the insulator's, and that for electrons is the insulator's conduction edge less the channel's. By our own rule, the glass's valence edge passes over one filled level for every 20 anions, which in oxides usually puts it 0.2 to 0.7 eV under the highest, and with nitrogen can put it further. Its conduction edge passes over up to as many empty levels that are spread over fewer than ten atoms.", "run_times": ["r²SCAN and HSE06 on the channel's crystal in our DFT code (8 atoms): 26 s on 16 vCPUs (Intel Xeon).", "melt, quench and vibrations of the glass with PET-MAD, 6 runs (97 atoms): 1,962 to 2,021 s each on 4 vCPUs (AMD EPYC).", "r²SCAN relaxation of the glass in our DFT code, 6 runs (97 atoms): 93 to 653 s each on 16 vCPUs (AMD EPYC, Intel Xeon).", "levels of the glass in our DFT code, once with HSE06 and twice with dielectric-dependent PBE0, 6 runs (97 atoms): 244 to 417 s each on 16 vCPUs (AMD EPYC, Intel Xeon).", "melt and quench of the insulator on the channel with PET-MAD, 10 runs (218 atoms): 455 to 1,350 s each on 16 vCPUs (AMD EPYC, Intel Xeon).", "r²SCAN relaxation of the stack in our DFT code, 10 runs (218 atoms): 136 to 282 s each on 16 vCPUs (AMD EPYC, Intel Xeon)."]}